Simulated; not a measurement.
{"formula": "In6TeO12", "space_group": "R-3", "property": "doping limits", "method": {"name": "r²SCAN supercells of the charged native defects, at one k-point, corrected for their size, and set against HSE06's band edges", "program": "VASP 6.6.1, with our DFT code for the band edges and the permittivity, and pydefect 0.10.1 for the correction", "known_error": "Where two crystals' limits differed by 0.75 eV or more, the one with the lower value had reached the higher measured carrier density in 26 of 26 p-type pairs, mostly against three oxides, and 36 of 47 n-type ones, and in wide gaps the limits can be too hopeful by 0.7 eV or more."}, "notes": ["The limits are from vacancies of In, Te and O; the vacancy of a whole TeO₆ ion; interstitial In, Te and O; the antisites O on Te, O on In, Te on O, Te on In, In on O and In on Te. Net charges are in brackets, with any spin. With its electrons paired, each is taken at its usual charges, or, if it has none, at growing charges of both signs, up to one that is too great for it, and beyond 4 only as far as its ions' full charges lead. Unpaired electrons are tried where one of those states has a level for them. A listed state needn't be the defect's stable one anywhere in the gap, and at a high charge may include carriers that the host traps beside it. No molecular ion was calculated as an interstitial. The supercell has 76 atoms, and its images lie 9.5 Å apart. There, at one mean-value k-point, away from Γ, VASP relaxed 108 defect structures with PBEsol, and then, with r²SCAN, each defect's best at each charge that it held. A relaxation stops, often at its first step in the second functional, once it is predicted to gain under 4 meV more in the first or 8 meV in the second, and that gain is counted. One that runs out of steps may have up to 50 meV left. The size correction (after Kumagai and Oba) uses a static permittivity of 14.0 to 15.0 by axis.", "A limit is the Fermi level at which the first of these native defects costs nothing, and says nothing of whether a dopant dissolves or is shallow.", "The remaining notes are on the crystal's structure and ground state.", "The gap of an oxide of Zn, Cd, In or tetravalent Sn in r²SCAN is often half the real one."], "caution": "Some of these results are doubtful; see the notes after them.", "values": {"host_band_gap_eV": 2.87, "p_type_limit_above_valence_band_eV": 1.62, "n_type_limit_below_conduction_band_eV": -0.89, "growth_for_these_limits": "the best for each doping"}, "structure": {"cell": {"a": 9.479, "c": 9.016}, "sites": [["In", "18f", 0.0361, 0.2507, 0.6447], ["Te", "3a", 0, 0, 0], ["O", "18f", 0.0221, 0.2207, 0.3962], ["O", "18f", 0.0272, 0.1839, 0.8842]], "relaxed_in": "r²SCAN", "starting_structure": "a calculated one from the Materials Project"}, "ground_state": {"method": "r²SCAN", "program": "our DFT code", "energy_above_hull_meV_per_atom": 4, "magnetic_order": "none"}, "notes_on_the_results": {"notes": ["Aligned by the mean electrostatic potential, HSE06's valence-band top lies 0.75 eV below r²SCAN's, and its conduction-band bottom 0.21 eV above r²SCAN's, whose gap is 1.90 eV with the supercell's settings. These values leave out spin–orbit coupling, which hardly changes the ground state's gap. The chemical potentials are bounded by the crystal's competing phases, calculated in our DFT code with r²SCAN at 0 K, and by O₂ at 1000 K and 1 bar, with free energies from CODATA and the NIST-JANAF tables. Any lower form of its own formula is ignored. These energies put the crystal 4 meV per atom above its competing phases of other formulas, which is within the functional's error, so it is taken as level with them, which narrows the chemical potentials' range or fixes them.", "p-type limit: 1.62 eV, counted from the valence-band top into the gap. With the Fermi level there, Te on In (3+) costs nothing. This is with chemical potentials, counted from the elements at 0 K, of −2.98 eV for In, −1.68 eV for Te and −1.10 eV for O, in equilibrium with O₂ gas at 1000 K and 1 bar, solid In₂O₃ from the Materials Project and solid In₂TeO₆ from the Materials Project.", "In that growth, with the Fermi level at the valence-band top, the formation energies, in the order in which the donors would pin it, are −4.86 eV for Te on In (3+), −2.94 eV for Te on In (2+, spin 1/2), −2.71 eV for the O vacancy (2+), −1.15 eV for Te on In (+), −5.83 eV for the TeO₆ vacancy (6+), −2.39 eV for interstitial In (3+), −3.86 eV for the TeO₆ vacancy (5+, spin 1/2), −3.81 eV for In on O (5+), −4.56 eV for interstitial Te (6+), −4.16 eV for Te on O (6+), −2.68 eV for interstitial Te (5+, spin 1/2), −2.65 eV for Te on O (5+, spin 1/2), −1.82 eV for interstitial Te (4+), −1.58 eV for Te on O (4+), −1.46 eV for In on O (4+, spin 1/2), −0.10 eV for In on O (3+), 0.08 eV for the O vacancy (+, spin 1/2), 1.05 eV for Te on O (3+, spin 1/2), 0.81 eV for interstitial In (2+, spin 1/2), 2.77 eV for Te on O (2+), 4.14 eV for interstitial In (+), 5.58 eV for O on In (+, spin 1), 5.85 eV for In on O (+) and 13.82 eV for O on Te (2+). Te on In (3+) has 6 O at 1.89 to 2.08 Å, where In had 6 O at 2.08 to 2.30 Å.", "n-type limit: −0.89 eV, counted from the conduction-band bottom into the gap, and so inside the band. Only with the Fermi level there would In on Te (5−) cost nothing. This is with chemical potentials, counted from the elements at 0 K, of −2.23 eV for In, −0.19 eV for Te and −1.60 eV for O, in equilibrium with solid In₂O₃ from the Materials Project, solid In₂TeO₆ from the Materials Project and solid In₂(TeO₃)₃ from the Materials Project.", "In that growth, with the Fermi level at the conduction-band bottom, the formation energies, in the order in which the acceptors would pin it, are 4.43 eV for In on Te (5−), 2.70 eV for In on Te (3−), 3.80 eV for the In vacancy (3−), 3.23 eV for interstitial O (2−), 11.04 eV for the Te vacancy (6−), 3.77 eV for In on Te (2−, spin 1/2), 10.85 eV for the Te vacancy (5−, spin 1/2), 6.86 eV for O on In (3−), 4.75 eV for the In vacancy (2−, spin 1/2), 11.49 eV for O on Te (4−), 6.54 eV for O on In (2−, spin 1/2), 3.69 eV for interstitial O (−, spin 1/2), 11.07 eV for O on Te (3−, spin 1/2), 11.62 eV for O on Te (2−, spin 1), 7.08 eV for O on In (−) and 12.61 eV for O on Te (−, spin 1/2). Where a defect costs more at a greater charge, by these energies it never takes that charge with the Fermi level in the gap. In on Te (5−) has 6 O at 2.16 Å, where Te had 6 O at 1.94 Å.", "HSE06 often falls short in a gap this wide. DD-RSH-CAM, a hybrid whose exact exchange follows the crystal's screening in r²SCAN, puts the band edges 3.9 eV apart, by our DFT code and without spin–orbit coupling. In oxides that is often 0.5 eV or more too wide. With its edges in place of HSE06's, the same defects would give a p-type limit of 2.49 eV and an n-type limit of −0.68 eV. In our tests on four oxides and nitrides, published n-type limits lay within about 0.2 eV of DD-RSH-CAM's, and three p-type ones between the two hybrids'.", "O on Te (4+), O on Te (3+), O on Te (+), O on In (3+), O on In (2+), Te on O (8+) and Te on O (7+) are left out, since each doesn't hold that charge here, and takes electrons from the valence band or from distant atoms. In on O (2+), O on Te (6−), O on Te (5−), O on In (5−), O on In (4−), Te on O (2−), Te on O (−), In on O (−) and In on Te (4−) are left out, since each doesn't hold that charge here, and gives electrons to the conduction band or to distant atoms. Whether a defect holds a charge was tested only in PBEsol or r²SCAN, so a state that is left out might be held with the Fermi level between r²SCAN's band edge and HSE06's. The n-type limit lies beyond r²SCAN's own band edge, so such a state could pin the Fermi level sooner. A hole or an electron in a wide orbital that is made of a band's own states is taken to move with that band's edge from r²SCAN to HSE06. The formation energies above include that change, which is 0.43 eV for interstitial In (+), 0.21 eV for interstitial In (2+, spin 1/2) and 3.01 eV for O on Te (2+). Far inside a band, a charge state that wasn't calculated can form first. So may one that the defect doesn't hold at the band's edge. Such a limit can therefore be too hopeful, by up to about 1 eV."]}, "run_times": {"this_property": ["Our DFT code, HSE06 single point with band energies (19 atoms, 54 k-points, bands at 2 k-points): 71 s on 16 vCPUs (AMD EPYC).", "Our DFT code, r²SCAN single point with band energies (19 atoms, 100 k-points, bands at 4 k-points): 13 s on 4 vCPUs (AMD EPYC).", "Our DFT code, r²SCAN DFPT Γ-point phonons, permittivity and Born charges with their ground state (19 atoms, 81 k-points, further k-points of its own for the field's response): 58 s on 16 vCPUs (AMD EPYC).", "pydefect, finite-size charge corrections, 150 runs: 2 to 4 s each on 4 vCPUs, summing to 6.5 min.", "Our DFT code, r²SCAN DFPT permittivity and Born charges with their ground state (19 atoms, 81 k-points, further k-points of its own for the field's response): 46 s on 16 vCPUs (AMD EPYC).", "Our DFT code, RPA@r²SCAN dielectric matrix at one q-point with its ground state (19 atoms, 4 k-points, 976 empty bands, 150 eV screening cutoff): 17 s on 16 vCPUs (AMD EPYC).", "Our DFT code, DD-RSH-CAM single point (19 atoms, 54 k-points): 69 s on 16 vCPUs (AMD EPYC).", "Our DFT code, DD-RSH-CAM's screened stand-in single point with band energies (19 atoms, 54 k-points, bands at 2 k-points): 1.7 min on 16 vCPUs (AMD EPYC).", "Its runs, timed or not, include those on the perfect crystal, and any on an element, but not those behind its hull of competing phases."]}}